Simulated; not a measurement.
{"formula": "Sr3V0.5Ru1.5O7", "space_group": "I4/mmm", "property": "random alloy", "of": {"alloy": "Sr3(V1-xRux)2O7", "x": 0.75}, "method": {"name": "r²SCAN+U (U = 1 eV on V) on a special quasirandom cell of 96 atoms, at 0 K and without the entropy of mixing", "program": "The DFT code, and icet 4.0 for the arrangement", "known_error": "We have no test on such alloys, and in our tests on eight alloys of two metals, the mixing energy missed the measured or fitted one by 17 meV per atom on average, and by 48 in Cu–Au."}, "notes": ["In our tests two codes' mixing energies differed by up to 1.3 meV per atom, which here would be 0.04 eV in the interaction parameter.", "r²SCAN+U can choose the wrong magnetic order for an end member, or give one to a crystal that really has none.", "Spin–orbit coupling is left out, though it is strong on Ru, and can change or remove the moments, and with them the order and any gap.", "The cell holds only 4 V atoms, so it is a rough stand-in for a random alloy.", "The distances are means over each shared site's 6 nearest atoms.", "The formation energy is relative to fcc Sr (ferromagnetic in r²SCAN, unlike the real metal; the moments lower that metal by about 8 meV per Sr atom), hcp Ru, V's fitted energy and O₂'s fitted energy."], "caution": "Some of these results are doubtful; see the notes after them.", "values": {"mixing_energy_meV_per_atom": -5.1, "interaction_parameter_eV_per_shared_site": -0.163, "formation_energy_eV_per_atom": -2.485, "net_spin_moment_μB_per_atom": 0.29, "mean_sizes_of_spin_moments_in_atomic_spheres_μB": {"Ru": 1.1, "V": 0.75, "O": 0.11}, "density_g_per_cm3": 5.88, "volume_Å3_per_atom": 12.98, "volume_above_vegards_law_percent": -0.1, "mean_nearest_neighbour_distances_Å": {"V–O": 1.94, "Ru–O": 1.98}}, "structure": {"cell": {"a": 3.912, "c": 20.366}, "sites": [["Sr", "2a", 0, 0, 0], ["Sr", "4e", 0, 0, 0.1844], [{"V": 0.25, "Ru": 0.75}, "4e", 0, 0, 0.4031], ["O", "2b", 0, 0, 0.5], ["O", "4e", 0, 0, 0.3059], ["O", "8g", 0, 0.5, 0.096]], "relaxed_in": "r²SCAN+U", "starting_structure": "one between the relaxed Sr3V2O7 and Sr3Ru2O7, both begun in the structure of Sr3V2O7, which is a measured one from the Crystallography Open Database"}, "ground_state": {"method": "r²SCAN+U", "program": "dft", "energy_above_hull_meV_per_atom": 36}, "notes_on_the_results": {"notes": ["Those differ slightly, which adds to the error of any difference between the runs, and can by itself fail a check.", "The cell has no gap in r²SCAN+U, so HSE06 wasn't run.", "By a learned potential, Sr3Ru2O7 would distort in this structure and gain 14 meV per atom. Its energy and volume leave that out, while the alloy's cell was free to distort, so the mixing energy may be too low, and the departure from Vegard's law may be the distortion's.", "Among measured and predicted phases the hull is of Sr3Ru2O7 (Ccce), Sr3V2O8 (R-3m), Sr2RuO4 (Cmce) and Ru, and lies 41 meV per atom below the end members in this structure, from which the mixing energy is taken.", "The mixing energy takes the end members on the cell's own k-points, and would be −5.1 meV per atom with them on their usual meshes. In our tests on small cells of metals, the k-points left errors of up to 4 meV per atom in the mixing energy.", "The cell's spins were started in the ferromagnetic order that was found for Sr3Ru2O7, with its ions' orbitals filled as in the end members. Another cell, which was started in Sr3V2O7's order, gave a mixing energy of 0.9 meV per atom, at x = 0.75. No other start was tried, so a lower state may exist, and a real alloy's spins may be disordered. The mixing energy is taken from each end member's own lowest state, which for Sr3V2O7 is antiferromagnetic.", "The cell comes out as a metal with its U, which suits insulators: a U favours moments, and an order of charges or orbitals that would open a gap can be missed.", "A U can give moments to a compound with one d electron that really has none, as it does the metal SrVO₃, and VO₂, whose ions really pair. An end member here has similarly small moments, so the alloy's values may share that doubt.", "The structure is the supercell's average, in Sr3V2O7's symmetry, and the atoms lie up to 0.25 Å from its sites. A learned potential took the relaxation's first steps, and DFT finished it."]}, "run_times": {"this_property": ["The learned potential PET-OMat, first guess at the structure, which DFT may not use (12 atoms): 11 s on 4 vCPUs (AMD EPYC).", "r²SCAN+U single point, 20 runs: from 7 s (12 atoms, 243 k-points, light settings) to 2.6 min (24 atoms, 160 k-points, spin-polarised) on 4 vCPUs, summing to 13 min.", "r²SCAN+U single point, 3 runs (24 atoms, 100 k-points, spin-polarised, light settings): 7 to 10 s each on 16 vCPUs (AMD EPYC), summing to 25 s.", "r²SCAN+U search for the lowest filling of the orbitals, 5 runs (spin-polarised, light settings): from 14 s to 29 min (both of those: 24 atoms, 15 k-points) on 4 vCPUs, summing to 53 min.", "r²SCAN+U relaxation, 2 runs (spin-polarised): 48 s (12 atoms, 256 k-points, 14 steps) and 75 s (24 atoms, 64 k-points, 7 steps) on 4 vCPUs.", "r²SCAN+U relaxation, 5 runs (24 atoms, spin-polarised): from 24 s (64 k-points, 3 steps) to 91 s (128 k-points, 2 steps) on 16 vCPUs, summing to 4.8 min.", "r²SCAN+U single point, 2 runs (spin-polarised): 46 s (12 atoms, 243 k-points, light settings) and 56 s (24 atoms, 36 k-points) on 4 vCPUs (Intel Xeon).", "r²SCAN+U single point (24 atoms, 100 k-points, spin-polarised, light settings): 18 s on 16 vCPUs (AMD EPYC).", "r²SCAN+U single point with band energies, 2 runs (24 atoms, 189 k-points, spin-polarised): 38 s (bands at 12 k-points) and 97 s (bands at 100 k-points) on 4 vCPUs (Intel Xeon 6975P-C).", "The learned potential PET-MAD, first guess at the structure, which DFT may not use (12 atoms): 14 s on 4 vCPUs (AMD EPYC).", "r²SCAN single point, 5 runs (12 atoms): from 7 s (243 k-points, light settings) to 17 s (243 k-points, spin-polarised, light settings) on 4 vCPUs (AMD EPYC), summing to 57 s.", "r²SCAN single point, 14 runs (spin-polarised): from 9 s (12 atoms, 576 k-points, light settings) to 1.7 min (48 atoms, 180 k-points) on 16 vCPUs (AMD EPYC), summing to 5.5 min.", "r²SCAN relaxation, 5 runs (spin-polarised): from 12 s (12 atoms, 256 k-points, 8 steps) to 1.8 min (48 atoms, 180 k-points, 5 steps) on 16 vCPUs (AMD EPYC), summing to 3.5 min.", "r²SCAN single point with band energies (12 atoms, 784 k-points, bands at 157 k-points, spin-polarised): 22 s on 16 vCPUs (AMD EPYC).", "The learned potential PET-OMat, relaxations of the shaken end members, with the choice of their supercell, 2 runs (96 atoms): 1.9 to 2.1 min each on 4 vCPUs (AMD EPYC).", "icet and the learned potential PET-OMat, search for a special quasirandom structure, and its relaxation to start DFT from, 2 runs (96 atoms): 2.0 to 2.8 min each on 4 vCPUs (AMD EPYC).", "r²SCAN+U relaxation (96 atoms, 48 k-points, spin-polarised, 7 steps): 24 min on 16 vCPUs (AMD EPYC).", "r²SCAN+U relaxation (96 atoms, 100 k-points, spin-polarised, 11 steps): 33 min on 32 vCPUs (AMD EPYC).", "r²SCAN+U single point, 2 runs (96 atoms, 100 k-points, spin-polarised): 11 to 28 min each on 32 vCPUs (AMD EPYC).", "r²SCAN+U single point (24 atoms, 400 k-points, spin-polarised): 64 s on 16 vCPUs (AMD EPYC).", "r²SCAN+U relaxation, unconverged, 2 runs (96 atoms, 48 k-points, spin-polarised, 6 steps): 1.7 to 1.9 h each on 32 vCPUs (AMD EPYC).", "r²SCAN+U relaxation (96 atoms, 48 k-points, spin-polarised, 6 steps): 86 min on 32 vCPUs (AMD EPYC).", "Together these used 216 vCPU-hours.", "Its runs, timed or not, include those on its pure end members."]}}